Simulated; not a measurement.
{"step": "Mo(CH2CHCHCH2)3* → Mo(CH2CHCHCH2)2(CH2CHCCH2)* + H*", "face": "Mo(110)", "about": "Part of a network of reactions for the thermal atomic layer deposition of Mo on itself. The slab was cut from the crystal at rev-vdW-DF2's lattice (a = 3.149 Å), and is 6.7 Å thick, with its lowest 50% of atoms held. In rev-vdW-DF2's tests of this slab with Cl, CO and an adatom, a finer k-mesh than the energies' moved an energy of adsorption by up to 0.03 eV (1.5%), a wider cell (where the site was the same) by 0.02 eV (0.8%), and more held layers by 0.02 eV (0.9%), where the percentages are of those energies' mean size. ", "method": "Plane-wave PAW DFT in our DFT code. rev-vdW-DF2 made the structures and vibrations, from starts that learned potentials proposed, and r²SCAN+rVV10, optB88-vdW and RPBE are single points on those structures. optB88-vdW is close kin to rev-vdW-DF2, so their agreement shows little, and RPBE has no dispersion, so it binds large fragments too weakly. A star marks what is adsorbed. Each fragment is alone in its cell on a clean face, where a film that grows is crowded and rough. Energies are electronic, with no zero-point energy unless they say so. The slab is Mo100, with its lowest 50 atoms held, in a cell of 1.75 nm² by 25 Å, with a dipole correction. Its k-mesh is 2×2 shifted for structures and 3×3 for energies, which are extrapolated from a Gaussian smearing of 0.2 eV. Each energy had a search for lower electronic states. rev-vdW-DF2's also tested for a magnet, and the other methods have spin only where it found one. Wavenumbers are with the slab held still, so by the reduced mass the stretch of a bond to one of its atoms is too low, by up to about half where that atom is much the lighter. Reactants and products are each at their lowest found, and apart, from runs that aren't among those timed here. For a metal complex that any cycle doses, a whole silane, H2, O2, O3 and N2O, that is only among the forms in which it lands from the gas. Free molecules and solids were relaxed in rev-vdW-DF2 too, in cells and meshes of their own, and each method has one cutoff for them and the slab. Atoms count as bonded within 1.22 times the sum of their covalent radii plus 0.1 Å, and hollows of different stacking aren't told apart.", "search": "The learned potential PET-MAD began 18 scans and 40 guesses with the bonds half made, and refined the lowest, which it also tried at 24 other places. Another learned potential climbed from 32 copies of the lowest tops. A second search began from a low pose of Mo(CH2CHCHCH2)3* that DFT had relaxed. DFT tried 5 of the lowest paths, and a lower one may exist. Moves between sites and conformers are taken to be faster than the step. One calculator jumped between all these structures, which is the likely cause of any warning on its trajectory's energy.", "known_errors": ["Against 15 barriers of small molecules on Ru, Rh, Ir and NiAl, derived from measurements (three are those of functionals that match molecular beams, one of them RPBE), the mean absolute error was 0.41 eV (46% of the mean size) in rev-vdW-DF2, 0.50 (55%) in r²SCAN+rVV10, 0.35 (39%) in optB88-vdW and 0.16 (18%) in RPBE. On average rev-vdW-DF2 put the 7 from the gas 0.56 eV (77%) too low, the 5 splittings on the surface 0.29 eV (31%) too low and the 3 recombinations 0.28 eV (22%) too high. In rev-vdW-DF2, 29 differences between them of over 0.2 eV (0.87 on average) were 58% off, and 86% had the right sign. So rev-vdW-DF2 missed our pass mark (0.2 eV and 25%, with differences under 50% off and 85% right in sign). RPBE met it. Trends between faces are barely tested. No measured case had a halogen, a precursor or a large ligand, or was on Mo or a silicide.", "In all 26 whole reactions that were checked against tabulated enthalpies (of metal halides, carbonyls and RuO₄), all four methods put the way from the gaseous precursor to the film too far uphill, by a mean 1.6 to 1.9 eV a molecule (47% to 57% of the mean size). Their spread doesn't show this error, and how it's shared among the steps is unknown.", "A random 162 steps were searched again on PET-MAD alone, about three times as hard and from another seed. In rev-vdW-DF2 its top was over 0.1 eV lower (about 14% of a typical barrier) in 24, and that much higher in 11. Only 10 of the lower ones were converged saddles that lead to the products, and those were at most 0.5 eV lower.", "As a test of the program alone, VASP made r²SCAN+rVV10 single points on the same structures for 1099 steps of smaller fragments without spin. Its barriers differed from our DFT code's by a mean 0.004 eV (0.6% of their mean size), and by at most 0.03."], "outcome": "The top is a saddle that was converged on DFT's forces, with a negative curvature along its mode. DFT relaxations from its two sides gave the structures before and after it. Those could stop at 0.05 eV/Å, so either may be a shelf and no true minimum.", "top_above_the_reactants_eV": {"rev-vdW-DF2": 0.52, "r²SCAN+rVV10": 0.56, "optB88-vdW": 0.55, "RPBE": 0.55, "range": "0.04 eV, 7% of their mean size (0.04 eV without RPBE)"}, "top_above_the_free_molecule_eV": {"rev-vdW-DF2": -6.42, "r²SCAN+rVV10": -7.16, "optB88-vdW": -5.83, "RPBE": -3.09, "range": "4.07 eV, 72% of their mean size (1.33 eV without RPBE)", "signs": "agree"}, "reaction_energy_eV": {"rev-vdW-DF2": -0.38, "r²SCAN+rVV10": -0.42, "optB88-vdW": -0.37, "RPBE": -0.36, "range": "0.06 eV, 16% of their mean size (0.05 eV without RPBE)", "signs": "agree"}, "rates": {"about": "By transition-state theory, at kT/h over the highest in free energy of the top and the two sides, with no tunnelling, diffusion or count of equivalent paths. Where two fragments meet, a constant is per site, and is to be multiplied by both coverages. The adsorbate's atoms vibrate harmonically on a rigid slab, with imaginary modes and those under 50 cm⁻¹ raised to that, which understates the entropy of what is loosely bound.", "°C": [200, 300, 400], "forward": {"rev-vdW-DF2_zero_point_change_to_the_top_eV": -0.15, "rev-vdW-DF2_prefactor_over_the_top_at_300_°C_per_s": "1.3e+13", "log10_rate_constant_per_s": {"rev-vdW-DF2": [9.1, 9.9, 10.4], "r²SCAN+rVV10": [8.7, 9.5, 10.1], "optB88-vdW": [8.8, 9.6, 10.2], "RPBE": [8.7, 9.6, 10.2], "range": [0.4, 0.4, 0.3], "range_without_RPBE": [0.4, 0.4, 0.3]}}, "backward": {"rev-vdW-DF2_zero_point_change_to_the_top_eV": -0.03, "rev-vdW-DF2_prefactor_over_the_top_at_300_°C_per_s": "1.2e+13", "log10_rate_constant_per_s": {"rev-vdW-DF2": [3.8, 5.5, 6.7], "r²SCAN+rVV10": [2.9, 4.7, 6.0], "optB88-vdW": [3.6, 5.3, 6.5], "RPBE": [3.6, 5.3, 6.5], "range": [0.9, 0.8, 0.7], "range_without_RPBE": [0.9, 0.8, 0.7]}}, "from_the_gas": {"about": "Of an ideal gas that is trapped at every collision, and then either leaves or takes this step, on 15 sites a nm².", "collisions_per_site_and_s_at_10_Pa": [5000.0, 4600.0, 4200.0], "log10_chance_per_collision": {"rev-vdW-DF2": [0.0, 0.0, 0.0], "r²SCAN+rVV10": [0.0, 0.0, 0.0], "optB88-vdW": [0.0, 0.0, 0.0], "RPBE": [0.0, 0.0, 0.0], "range": [0.0, 0.0, 0.0], "range_without_RPBE": [0.0, 0.0, 0.0]}}}, "in_rev-vdW-DF2": {"apart": {"Mo(CH2CHCHCH2)3*": "Mo to 4 Mo; C to 3 Mo (×5); H to 1 Mo (×6); C to 1 Mo (×5); C to 2 Mo", "Mo(CH2CHCHCH2)2(CH2CHCCH2)*": "Mo to 4 Mo; C to 3 Mo (×5); H to 1 Mo (×5); C to 1 Mo (×5); C to 2 Mo", "H*": "H to 3 Mo"}, "along_the_path": {"before": {"eV_against_the_top_on_the_structures_mesh": -0.5, "parting_C25–H26_Å": 1.15, "bonded": "Mo to 4 Mo; C to 3 Mo (×5); H to 1 Mo (×6); C to 1 Mo (×5); C to 2 Mo"}, "top": {"eV_against_the_top_on_the_structures_mesh": 0.0, "parting_C25–H26_Å": 1.65, "bonded": "Mo to 4 Mo; C to 3 Mo (×5); H to 1 Mo (×6); C to 1 Mo (×5); C to 2 Mo"}, "after": {"eV_against_the_top_on_the_structures_mesh": -0.87, "parting_C25–H26_Å": 2.79, "bonded": "Mo to 4 Mo; C to 3 Mo (×5); H to 1 Mo (×5); C to 1 Mo (×5); C to 2 Mo; H to 3 Mo"}}, "at_the_top": {"bonds_to_the_slab_Å": {"Mo1–Mo(s)": [2.38, 2.59, 2.86, 2.98], "C2–Mo(s)": [2.37, 2.4, 2.44], "H3–Mo(s)": [2.11], "C5–Mo(s)": [2.17], "C7–Mo(s)": [2.35, 2.52, 2.58], "H8–Mo(s)": [2.07], "C9–Mo(s)": [2.3], "C12–Mo(s)": [2.23, 2.41, 2.51], "H14–Mo(s)": [2.13], "C15–Mo(s)": [2.46], "C19–Mo(s)": [2.53, 2.55], "H21–Mo(s)": [1.94], "C22–Mo(s)": [2.31], "C25–Mo(s)": [2.23, 2.34, 2.54], "H26–Mo(s)": [1.8], "C27–Mo(s)": [2.21], "C29–Mo(s)": [2.38, 2.4, 2.41], "H30–Mo(s)": [2.04]}, "own_bonds_Å": {"C2–H3": 1.15, "C2–C5": 1.48, "C5–C7": 1.46, "C7–H8": 1.15, "Mo1–C9": 2.39, "C7–C9": 1.5, "Mo1–H11": 2.07, "C9–H11": 1.14, "Mo1–C15": 2.33, "C12–C15": 1.52, "Mo1–C17": 2.14, "C15–C17": 1.46, "Mo1–C19": 2.45, "C17–C19": 1.48, "C19–H21": 1.17, "Mo1–C22": 2.46, "C22–C25": 1.49, "C25–C27": 1.43, "C27–C29": 1.47, "C29–H30": 1.16}, "bader_charge_e": -3.28, "bader_charges_e": {"Mo1": 0.72, "C2": -0.42, "C5": -0.17, "C7": -0.29, "C9": -0.35, "C12": -0.44, "C15": -0.23, "C17": -0.21, "C19": -0.34, "C22": -0.34, "C25": -0.39, "C27": -0.16, "C29": -0.42}, "work_function_eV": {"clean": 4.84, "with_it": 3.89}, "d_band_centre_of_the_bonded_atoms_when_clean_eV": -0.2, "largest_move_of_a_slab_atom_Å": 0.15, "wavenumbers_cm-1": "955i 124 131 143 159 170 188 201 217 227 231 241 248 279 313 324 327 336 339 343 362 370 428 440 452 460 482 500 508 515 538 551 598 600 627 647 655 688 699 701 741 807 853 880 889 970 977 982 1001 1030 1037 1042 1056 1074 1081 1087 1092 1093 1119 1125 1138 1151 1191 1213 1220 1268 1274 1294 1297 1300 1318 1333 1348 1364 1407 1619 2163 2357 2422 2433 2490 2532 2607 2768 2806 2825 2947 2951 2966 3002 3006 3022 3053", "structure_Å": "Mo1 0.00 0.00 1.95; C2 -5.96 0.61 1.78; H3 -6.04 -0.51 2.05; H4 -6.84 1.13 2.24; C5 -4.69 1.21 2.23; H6 -4.70 2.05 2.93; C7 -3.45 0.52 1.92; H8 -3.52 -0.62 2.03; C9 -2.11 1.03 2.37; H10 -2.19 2.00 2.90; H11 -1.68 0.29 3.12; C12 2.96 -2.00 1.78; H13 3.99 -1.67 2.11; H14 2.91 -3.09 2.08; C15 1.93 -1.17 2.53; H16 2.44 -0.43 3.17; C17 0.69 -1.67 3.10; H18 0.50 -1.63 4.18; C19 -0.26 -2.42 2.23; H20 -1.16 -2.73 2.77; H21 0.30 -3.41 1.95; C22 1.34 2.03 2.31; H23 2.34 1.66 2.58; H24 0.68 1.99 3.20; C25 1.38 3.41 1.75; H26 2.98 3.81 1.86; C27 0.40 4.34 2.22; H28 -0.29 4.05 3.01; C29 0.43 5.74 1.76; H30 1.45 6.23 2.00; H31 -0.34 6.36 2.29; Mo(s) -0.89 -1.20 0.09; Mo(s) -1.85 1.48 0.14; Mo(s) 1.89 -1.04 0.08; Mo(s) 0.93 1.55 0.09; Mo(s) -4.57 1.49 0.09; Mo(s) -6.35 -1.06 0.04; Mo(s) -7.31 1.51 0.02; Mo(s) -3.57 -1.13 0.03; Mo(s) 2.78 -3.65 0.03; Mo(s) 4.54 -1.12 0.04; Mo(s) 0.01 -3.66 0.05; Mo(s) -0.07 4.13 0.07; Mo(s) 2.75 4.00 0.08; Mo(s) -0.96 6.69 0.03; Mo(s) 1.81 6.61 0.02"}}, "notes": ["Whatever has over nine atoms other than H is in a wider cell than the rest. Each energy is taken against its own cell's clean slab."], "run_times": ["a search for a fragment's poses with the learned potential PET-MAD (131 atoms): 1,728 s on 16 vCPUs (Intel Xeon).", "a search for a step's saddles with the learned potential PET-MAD, 2 runs (131 atoms): 1,033 to 3,198 s each on 16 vCPUs (AMD EPYC).", "rev-vdW-DF2 search for a saddle and its ends in our DFT code, with the learned potential PET-MAD choosing the steps, 2 runs (131 atoms): 1,288 to 2,303 s each on 16 vCPUs (AMD EPYC, Intel Xeon).", "rev-vdW-DF2 relaxation of a slab in our DFT code (100 atoms): 112 s on 16 vCPUs (AMD EPYC).", "rev-vdW-DF2 single point on a slab in our DFT code, with a search for lower electronic states, 3 runs (100 to 131 atoms): 64 to 610 s each on 16 vCPUs (AMD EPYC).", "r²SCAN+rVV10 single point on a slab in our DFT code, with a search for lower electronic states, 2 runs (100 to 131 atoms): 253 to 324 s each on 16 vCPUs (AMD EPYC).", "optB88-vdW single point on a slab in our DFT code, with a search for lower electronic states, 2 runs (100 to 131 atoms): 78 to 109 s each on 16 vCPUs (AMD EPYC).", "RPBE single point on a slab in our DFT code, with a search for lower electronic states, 2 runs (100 to 131 atoms): 63 to 141 s each on 16 vCPUs (AMD EPYC, Intel Xeon).", "searches for saddles and their ends with a learned potential, and not DFT (131 atoms): 19 s on one shared H100.", "rev-vdW-DF2 force constants of an adsorbate by finite differences in our DFT code, 6 runs (131 atoms): 974 to 1,582 s each on 16 vCPUs (AMD EPYC)."]}